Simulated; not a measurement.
{"formula": "CaCd2As2", "space_group": "P-3m1", "property": "dielectric response", "method": {"name": "r²SCAN perturbation theory, at 0 K", "program": "dft", "known_error": "In our tests against measurements, in r²SCAN, electronic permittivities of main-group and closed-shell compounds were typically 4% too high (65 crystals), and static ones from 20 to 40 were 16% off (20, mostly measured at room temperature)."}, "notes": ["In our tests on crystals that have gaps under 1.5 eV and no Pb or Bi, the electronic permittivity was up to 40% off.", "The indices and the reflectance, at normal incidence, hold well below the gap and above the vibrations, and the polarisability is by Clausius and Mossotti's relation. A single permittivity is a mean over directions, and the single index and the reflectance follow from the mean electronic permittivity. The principal indices are listed lowest first, and the birefringence is their spread.", "Tensors have x along a and y in the plane of a and b, and a Born tensor is that of the atom at its site's listed position, with a row for each direction of the field.", "The listed frequencies are harmonic, at Γ and transverse, with each degenerate set given once. Stability away from Γ wasn't calculated."], "caution": "Some of these results are doubtful; see the notes after them.", "values": {"static_permittivity": 21.7, "electronic_permittivity": 11.6, "ionic_permittivity": 10.1, "refractive_index": 3.41, "principal_refractive_indices": [3.334, 3.448, 3.448], "birefringence": 0.114, "reflectance_below_the_gap": 0.299, "electronic_polarisability_Å3_per_formula_unit": 22.6, "static_permittivity_tensor": [[20.3, 0, 0], [0, 20.3, 0], [0, 0, 24.5]], "electronic_permittivity_tensor": [[11.9, 0, 0], [0, 11.9, 0], [0, 0, 11.1]], "born_charges_e": [{"site": "Ca", "mean": 2.77, "tensor": [[2.56, 0, 0], [0, 2.56, 0], [0, 0, 3.19]]}, {"site": "Cd", "mean": 2.07, "tensor": [[2.2, 0, 0], [0, 2.2, 0], [0, 0, 1.8]]}, {"site": "As", "mean": -3.45, "tensor": [[-3.48, 0, 0], [0, -3.48, 0], [0, 0, -3.4]]}], "infrared_active_frequencies_cm-1": [126, 128, 166, 188], "permittivity_that_each_adds": [0.0, 3.91, 5.63, 0.56], "other_optical_frequencies_cm-1": [65, 97, 162, 168], "highest_polar_longitudinal_frequency_cm-1": 217}, "structure": {"cell": {"a": 4.408, "c": 7.197}, "sites": [["Ca", "1a", 0, 0, 0], ["Cd", "2d", "1/3", "2/3", 0.3661], ["As", "2d", "1/3", "2/3", 0.7625]], "relaxed_in": "r²SCAN", "starting_structure": "a measured one from the Crystallography Open Database"}, "ground_state": {"method": "r²SCAN", "program": "dft", "energy_above_hull_meV_per_atom": 0, "magnetic_order": "none"}, "notes_on_the_results": {"notes": ["The k-mesh may be coarse for the vibrations. It wasn't refined further, since a small error in their forces would change the static permittivity by under 4%.", "The least direct gap is only 0.77 eV in r²SCAN, whose gaps are usually too narrow, so the electronic permittivity and the figures that grow with it may be too large. In our tests r²SCAN's ε∞ was 7% above measurement in GaAs, but 29% in Cu₂O, whose band edge has d states.", "Of the 10.1 that the ions add to the mean permittivity, 5.63 comes from the vibration at 166 cm⁻¹ (kinetic energy 57% As, 28% Ca and 15% Cd) and 3.91 from that at 128 cm⁻¹ (64% As and 31% Cd). The polar vibrations' mean frequency, weighted by what each adds and taken over inverse squares, is 149 cm⁻¹.", "The lowest optical vibration's kinetic energy is 66% Cd and 34% As, and the highest one's 85% Ca and 15% Cd.", "The structure's symmetry forbids piezoelectricity.", "The remaining notes are on the crystal's structure and ground state.", "At its size, the gap in r²SCAN is typically 20 to 40% too narrow, by our tests, and can be under half the real one."]}, "run_times": {"this_property": ["r²SCAN DFPT Γ-point phonons, permittivity and Born charges with their ground state (5 atoms, 450 k-points, further k-points of its own for the field's response): 44 s on 16 vCPUs (AMD EPYC)."]}}